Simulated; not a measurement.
{"formula": "La2Zn3Ge", "space_group": "Pmm2", "property": "electric field gradients and quadrupole couplings", "method": {"name": "r²SCAN", "program": "dft", "known_error": "These runs use the DFT code's usual PAW data, as the ground state did."}, "notes": ["The gradients are for atoms at rest. Vzz is the tensor's principal value of largest size. A coupling is the size of eQVzz/h, for the isotope's tabulated quadrupole moment Q (Stone, IAEA, INDC(NDS)-0833, 2021). A site's number counts its element's sites in the structure's order.", "The gradients are those of the magnetic state, whose order, uneven filling of the orbitals or slight distortion can give a site a gradient or an asymmetry that the structure's symmetry forbids. Where it makes a site's atoms differ, the largest is given. An NQR line leaves out the hyperfine field of that order, which would split it."], "caution": "Some of these results are doubtful; see the notes after them.", "values": {"sites": {"La1": {"Vzz_1e21_V_per_m2": -3.72, "asymmetry": 0.85, "Vzz_axis": "along a", "isotope": "139La", "quadrupole_coupling_size_MHz": 18.5, "highest_NQR_line_MHz": 3.66}, "La2": {"Vzz_1e21_V_per_m2": 5.35, "asymmetry": 0.59, "Vzz_axis": "along b", "isotope": "139La", "quadrupole_coupling_size_MHz": 26.6, "highest_NQR_line_MHz": 5.5}, "Zn1": {"Vzz_1e21_V_per_m2": 5.76, "asymmetry": 0.45, "isotope": "67Zn", "quadrupole_coupling_size_MHz": 17.0, "highest_NQR_line_MHz": 4.91}, "Zn2": {"Vzz_1e21_V_per_m2": 7.56, "asymmetry": 0.35, "isotope": "67Zn", "quadrupole_coupling_size_MHz": 22.3, "highest_NQR_line_MHz": 6.54}, "Zn3": {"Vzz_1e21_V_per_m2": 6.75, "asymmetry": 0.09, "isotope": "67Zn", "quadrupole_coupling_size_MHz": 19.9, "highest_NQR_line_MHz": 5.96}, "Ge": {"Vzz_1e21_V_per_m2": -5.39, "asymmetry": 0.0, "isotope": "73Ge", "quadrupole_coupling_size_MHz": 25.6, "highest_NQR_line_MHz": 4.26}}}, "structure": {"cell": {"a": 4.28, "b": 4.307, "c": 7.63}, "sites": [["La", "1a", 0, 0, 0], ["La", "1b", 0, 0.5, 0.4764], ["Zn", "1c", 0.5, 0, 0.3257], ["Zn", "1c", 0.5, 0, 0.6558], ["Zn", "1d", 0.5, 0.5, 0.8163], ["Ge", "1d", 0.5, 0.5, 0.1491]], "relaxed_in": "r²SCAN", "starting_structure": "a calculated one from the Alexandria database"}, "ground_state": {"method": "r²SCAN", "program": "dft", "energy_above_hull_meV_per_atom": 32, "magnetic_order": "ferromagnetic", "kind_of_order_is_decided_in_this_method": false}, "notes_on_the_results": {"notes": ["At Zn1, Zn2, Zn3 and Ge, a coarser mesh of k-points may change the gradient by up to a quarter, or by 0.04 × 10²¹ V/m² where it is small.", "Where the asymmetry is near 1, Vzz's sign and axis say little.", "The remaining notes are on the crystal's structure and ground state.", "Another structure of this formula, one from Alexandria in space group Fmmm, lies 7 meV per atom below the crystal.", "The magnetic order is undecided, since a rougher run with opposed spins, which are slight within the atomic spheres, ended near or below parallel spins and wasn't followed up. DFT often gives a metal weak moments that the real one lacks, so this one's may not be real."]}, "run_times": {"this_property": ["r²SCAN single point with electric field gradients (6 atoms, 2,744 k-points, spin-polarised): 4.4 min on 16 vCPUs (Intel Xeon).", "r²SCAN single point with electric field gradients on a coarser k-mesh as a check (6 atoms, 1,320 k-points, spin-polarised): 4.4 min on 4 vCPUs (Intel Xeon).", "Together these used 88 vCPU-minutes."]}}